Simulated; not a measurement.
{"formula": "LaScHfIr2", "space_group": "I-4m2", "property": "optical response and colour of a metal", "method": {"name": "r²SCAN", "program": "dft", "known_error": "In our tests on 21 metals, its reflectance near 633 nm missed the measured one by 4 percentage points in the median, but by 19 to 28 in copper, TiN and AuAl₂, and in an earlier test by 38 in VN."}, "notes": ["The spectrum is that of independent particles, without local fields or spin–orbit coupling. The free electrons' damping isn't calculated, but taken as 0.1 eV. The transitions between bands are smeared by 0.1 eV, and their lifetimes, which would smooth peaks and dips, are left out.", "A reflectance is a flat surface's at normal incidence, and the colour is that of its mirror reflection in daylight. They and ε are means over polarisations. The film is free-standing and has that mean ε, and the sunlight is AM1.5G. The sphere is far smaller than the wavelength, and a value for a range is a mean over photon energy.", "r²SCAN misplaces the f levels of La, so the transitions from or to them are unreliable.", "The lowest plasmon is taken as the first energy at which ε₁ rises through zero with an ε₂ under 2, or under 5 if that zero is sharp. The strongest peak of energy loss can lie far higher. Over 8 eV ε₁ often grazes zero, so the plasmon can be many eV wide, and another zero could have counted. Its energy hasn't been tested against measurement."], "structure": {"cell": {"a": 4.393, "c": 11.513}, "sites": [["La", "2a", 0, 0, 0], ["Sc", "2c", 0, 0.5, 0.25], ["Hf", "2d", 0, 0.5, 0.75], ["Ir", "4e", 0, 0, 0.3847]], "relaxed_in": "r²SCAN", "starting_structure": "a calculated one from the Alexandria database"}, "values": {"unscreened_plasma_energy_of_free_electrons_eV": 2.79, "least_unscreened_plasma_energy_over_polarisations_eV": 2.47, "polarisation_of_plasmon_and_onset": "across c", "lowest_plasmon_eV": 12.25, "interband_onset_eV": null, "reflectance_percent": {"450 nm": 46, "550 nm": 49, "633 nm": 47, "650 nm": 49}, "permittivity_at_633_nm": {"ε1": 2.0, "ε2": 15}, "interband_ε2": {"0.5 eV": 75, "0.75 eV": 41, "1 eV": 27, "1.25 eV": 23, "1.5 eV": 24, "2 eV": 16, "3 eV": 16, "5 eV": 11}, "colour_CIELAB": {"L*": 75, "a*": -1, "b*": 1, "C*": 1}, "sunlight_absorbed_by_an_opaque_piece_percent": 45, "daylight_through_a_10_nm_film_percent": 25, "width_of_hyperbolic_range_eV": 0.0, "absorption_of_a_small_sphere_in_water_um2_per_um3": {"400 to 700 nm": 15, "700 to 1350 nm": 5.7}, "mean_interband_ε2_from_800_to_2500_nm": 34}, "ground_state": {"method": "r²SCAN", "program": "dft", "energy_above_hull_meV_per_atom": 46, "magnetic_order": "none"}, "notes_on_the_results": {"notes": ["The free electrons' plasma energy is 2.79 eV (2.9 across c and 2.5 along c). The plasmon is given for light polarised across c, where the crystal conducts best. That polarisation's ε₁ first rises through zero at 1.93 eV, but with an ε₂ of 12 that is too damped to count as a plasmon. The lowest zero that is sharp, or has little loss, is the plasmon at 12.25 eV.", "Up to 8 eV, the mean ε₂ of the transitions between bands has a local peak of 16 at 3.0 eV. For light polarised across c, the ε₂ of the transitions between bands is already over 1 at 0.3 eV, the lowest energy that is looked at, so no onset is given. A clear window, in which it stays under 1 just above the plasmon, is looked for only where the plasmon lies under 5 eV.", "At 633 nm, depending on the polarisation, it reflects 44% across c and 53% along c, a contrast of 10 points by the unrounded values.", "The absorption of a small sphere of it in water has no strong, clear peak between 0.5 and 5 eV, but rises to 47 μm² per μm³ by 5 eV. The sphere's plasmon needs ε₁ near −3.5 and a small ε₂.", "From 2.17 eV to 3.31 eV, ε₁ is negative for one polarisation and positive for another, and that is the widest of several such stretches. But to count as hyperbolic it has to be larger in size than ε₂ in both, and no such range is 0.05 eV wide. Within that stretch it comes nearest at 2.59 eV, where ε is 7.3 + 11i across c and −9.6 + 14i along c."]}, "run_times": {"this_property": ["r²SCAN single point with independent-particle optics (5 atoms, 512 k-points, 106 bands, k·p interpolation between the k-points): 70 s on 4 vCPUs (AMD EPYC)."]}}